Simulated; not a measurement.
{"formula": "YSc15Zr4", "space_group": "P4/mmm", "property": "orbital make-up of the electronic states", "method": {"name": "r²SCAN, with Löwdin's projections of the states", "program": "our DFT code", "known_error": "In our tests on 61 crystals, our DFT code and VASP agreed within 0.05 eV on a centre and 1 point on a share nine times in ten, but another choice of orbitals often changes a share by 10 to 60% of itself, and typically moves a centre by 0.1 eV, or by 0.3 for an early metal's d and 0.7 for a metal's p."}, "notes": ["Our DFT code projects the states on free atoms' orbitals, made orthogonal by Löwdin's method, and our own script averages over energy, so counts and shares are approximate.", "A shell's centre is the mean energy of the middle 80% of its filled states, over all its element's atoms, and its marks are the means around their 10% and 90% points. Its count includes its share of the bonds, so a formally empty shell has one too.", "Energies are from the Fermi level, and states are counted down to −17 eV. A shell may have gaps between its marks, so its centre is a mean and needn't be a level. Weight in a distant band can pull a mark far out, and the centre too.", "Densities of states are of both spins, and are converged to about 5%, except beside narrow peaks and in dips. Those at the Fermi level are averaged over about 0.1 eV, so beside a steep edge they take in its tail.", "The rest of the states lies in shells that aren't named, such as most elements' outer s, or in no orbital, as between the atoms. Most metals' empty p shells aren't projected on, so their neighbours' counts and shares take in part of that weight.", "The d shells of Y and Sc are wide enough to take in part of the neighbours' states, so their weight in the filled states and at the Fermi level can be too high.", "The remaining notes are on the crystal's structure and ground state.", "r²SCAN can give a metal moments that are too large, or that the real one lacks, and can choose the wrong order."], "caution": "The crystal's structure or ground state is in some doubt; see the notes after the results.", "structure": {"cell": {"a": 4.686, "c": 22.72}, "sites": [["Y", "1a", 0, 0, 0], ["Sc", "1c", 0.5, 0.5, 0], ["Sc", "2e", 0, 0.5, 0.5], ["Sc", "2h", 0.5, 0.5, 0.2052], ["Sc", "2h", 0.5, 0.5, 0.4019], ["Sc", "4i", 0, 0.5, 0.1099], ["Sc", "4i", 0, 0.5, 0.3049], ["Zr", "2g", 0, 0, 0.2047], ["Zr", "2g", 0, 0, 0.4022]], "relaxed_in": "r²SCAN", "starting_structure": "a calculated one from the Alexandria database"}, "values": {"filled_shells": {"Y 4d": {"electrons_per_atom": 2.4, "centre_eV": -0.99, "lower_mark_eV": -2.2, "upper_mark_eV": -0.1}, "Sc 3d": {"electrons_per_atom": 1.8, "centre_eV": -0.93, "lower_mark_eV": -2.1, "upper_mark_eV": -0.2}, "Zr 4d": {"electrons_per_atom": 3.3, "centre_eV": -0.94, "lower_mark_eV": -2.1, "upper_mark_eV": -0.2}}, "states_at_the_fermi_level_per_eV_per_atom": 0.93, "mean_states_per_eV_per_atom_in_ranges_from_the_fermi_level": {"−1.5 to 0 eV": 1.28, "−0.3 to 0 eV": 1.38, "0 to 0.3 eV": 1.13, "0 to 1.5 eV": 1.53}, "shares_at_the_fermi_level_percent": {"Sc 3d": 55, "Zr 4d": 21, "Y 4d": 8, "the rest": 16}, "states_at_the_fermi_level_per_eV_per_atom_of_its_element": {"Y 4d": 1.52, "Sc 3d": 0.68, "Zr 4d": 0.98}}, "ground_state": {"method": "r²SCAN", "program": "our DFT code", "energy_above_hull_meV_per_atom": 81, "magnetic_order": "antiferromagnetic", "kind_of_order_is_decided_in_this_method": false}, "notes_on_the_results": {"notes": ["Within 1.5 eV of the Fermi level the density of states, per eV and atom and averaged over about 0.1 eV, is highest (1.95) at +1.10 eV. Within 1.5 eV of the Fermi level it is lowest (0.82) at the lower end of that range.", "The remaining notes are on the crystal's structure and ground state.", "The magnetic order is undecided, since the lowest states are too close to rank with confidence."]}, "run_times": {"this_property": ["Our DFT code, r²SCAN single point with density of states (40 atoms, 192 k-points, 588-point k-mesh for the density of states, spin-polarised): 2.1 h on 32 vCPUs (Intel Xeon)."]}}